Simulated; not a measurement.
{"title": "A matched pair for the selective deposition of Ru: Ru(EtCp)₂, with BuPO₃H₂ as the inhibitor, on oxidised Co and on SiOCH", "precursor": "Ru(EtCp)₂ [bis(ethylcyclopentadienyl)ruthenium]", "inhibitor": "BuPO₃H₂ [butylphosphonic acid]", "co-reactant": "H₂ [hydrogen]", "series": ["Selective deposition: Ru(EtCp)₂ [bis(ethylcyclopentadienyl)ruthenium], after BuPO₃H₂ [butylphosphonic acid], on two surfaces. The first is each member in turn, and the second is methylated amorphous SiO₂ (a model of SiOCH), with 2.8 Si–CH₃ and 1.4 OH per nm²", "Selective deposition: Ru(EtCp)₂ [bis(ethylcyclopentadienyl)ruthenium], after each inhibitor, on two surfaces. The first is wurtzite CoO(0001) with 5.7 bridging OH per nm² (a model of cobalt's native oxide), and the second is methylated amorphous SiO₂ (a model of SiOCH), with 2.8 Si–CH₃ and 1.4 OH per nm²"], "method": "Plane-wave PAW DFT, on periodic slabs. Learned potentials quenched any glass and proposed the poses and paths, and r²SCAN+rVV10 refined the lowest, so it gives the structures, bond lengths and charges. The other functionals' energies are single points on those structures, with hybrids only where the slab has a gap. A lower pose or path may exist, and only a few sorts of first reaction were searched. On a layer those were up to three sorts at what is left of the surface, and one attack on the inhibitor.", "known_errors": "Such calculations failed our test of whether they predict a measured selectivity. A kinetic rule, which we fixed beforehand, turned their energies into a call of growth on one surface, on the other, or with no selectivity. It was right for 22 of 50 published cases (44%), where always saying “no selectivity” is right for 25. Of the 25 selective cases it got 6 and had 3 backwards, and it called 9 of the other 25 selective. Where all the functionals agreed it was right for 19 of 38. On 24 further cases it got 11, as does that same guess. This tests the slabs, the energies and that rule together, and says nothing of any one energy's accuracy. The simpler comparisons of rates that are given here weren't tested themselves, and neither they nor the methods' agreement should be read as a forecast of whether or where a film grows. Each surface is one small, ideal patch, which is taken to stay as it is. A rate is that of the most reactive site that was found, however scarce, so a face with few such sites can seem as reactive as one with many. Steps, grain boundaries, dirt, later reactions, the precursor's decomposition in the gas and the growth of nuclei are left out, so a ratio of first steps' rates isn't a film's selectivity. This method's transition states missed our check against measurements: r²SCAN+rVV10 put 18 of 19, mostly of small molecules on silicon and metals, lower against the gas than experiments do, and was off by 0.38 eV on average (76% of their mean size, or 3.7 decades in a rate at 250 °C), and rev-vdW-DF2 by 0.30 eV (59%). A second check judged r²SCAN+rVV10's mean errors by pass marks that we fixed beforehand. Its measurements are mostly of small molecules, and its desorptions mostly of weakly bound ones, near 200 K. The 55 free-energy barriers to desorption from metals were 22% off, mostly too high, which passes, but is no better than guessing one value for all (rev-vdW-DF2 was 30% off, mostly too low, and misses). Without Au and Ag r²SCAN+rVV10's error is 32%, which would miss. The 31 on bare oxides and graphite were 18% off, which passes (rev-vdW-DF2 was 29% off, and misses). The 20 prefactors of desorption were 1.5 decades off, mostly too high, which only just passes, but is no better than guessing one value for all. The 16 free-energy barriers to a first reaction on metals were 26% off, mostly too low, which misses (rev-vdW-DF2 was 26% off, mostly too low, and misses). The 14 free-energy barriers to a layer's decomposition on metals were 51% off, mostly too high, which misses, and is no better than guessing one value for all (rev-vdW-DF2 was 50% off, and misses). The worst was four times too high, in a perfect layer that left its fragments no free site, and 3 more layers gave no value. The 10 chances that a precursor reacts at a collision were 4.2 decades off, too high in 8, which misses, and is no better than guessing one value for all (rev-vdW-DF2 was 4.0 decades off, too high in 8, and misses). About half of those references are our estimates from the dose that saturates a face, whereas the calculation is for its best site. The 12 chances that H₂ or CH₄ reacts at a collision with a metal were 1.6 decades off, too high in 12, which passes (rev-vdW-DF2 was 1.0 decades off, too high in 10, and passes). The 43 full layers' densities were 27% off, which misses. On metals the outcome was right for 42 of 43 molecules that react on heating, and 18 of 27 that leave whole, which misses. Another 5 of its slowest cases hadn't ended. No rate was checked for a precursor of Mo, Ru or Hf, on a native oxide, or for any precursor on a layer. On the cobalt oxide, rev-vdW-DF2 and optB88-vdW nearly close the slab's gap (to 0.1 and 0.2 eV, against 0.9 in r²SCAN+rVV10 and 2.6 in HSE06-D3(BJ)), so their values there deserve less trust. For two layers' loss by heat they put the products 0.4 to 1.1 eV (18 to 36%) below r²SCAN+rVV10's, where HSE06-D3(BJ) put them 0.3 eV above. The SiOCH slab may not be in its lowest form. ", "definitions": "Energies are electronic ones, in eV, with no zero-point term. A binding energy, a top and a reaction energy count from the surface and the molecule apart, and are negative where they lie lower. A reaction's top is its highest saddle, or what stands in for one, and its products may lie higher still. Its barrier is that top above the whole molecule's bound state, as it's given. No barrier was searched between that state and the gas or a path's start, so the desorption barrier is taken as the binding's size. A reaction's values are those of the site where its path was followed, and its product may lie lower at another. A table of the fastest reaction's rates takes each method's own fastest at each temperature. But on a layer each reaction's way in from the gas was followed too, and gives the top where it's the harder step. A layer's loss counts from the intact layer, with any co-reactant apart. It's that of one of the better-held molecules, so a weaker one may go sooner, and the last ones later. A method that has no value for it is given r²SCAN+rVV10's in the fates. Those and the uptakes are a freshly dosed layer's, before any co-reactant. A star marks what is bound to the surface, and ·H a molecule or ligand that has taken up a hydrogen.", "rates": {"about": "Rates are by transition-state theory, from each named method's energies on r²SCAN+rVV10's structures, with a value for each temperature. The spread is the range of the methods' logarithms. rev-vdW-DF2 and optB88-vdW are close kin, so their agreement shows little. Gases are ideal, with their translation, rigid rotation, symmetry number and spin. Calculated vibrations are r²SCAN+rVV10's harmonic ones, of the whole molecule and of the surface's light atoms that it engages. A small imaginary one counts as real, and any under 50 cm⁻¹ is raised to that. Estimated vibrations come from a rule of ours, which turns a gas's rigid motions into soft vibrations and is fitted to calculated ones, so their prefactors are only typical ones. On 919 calculated states, most of them outside that fit, it misses the free energy's thermal part by 12% on average (about 13-fold in a rate at 280 °C), and by far more with bulky ligands, so it's shifted to match a like calculated state where there is one. For a bulky precursor that is bonded or reacting on an insulator's layer, that shift instead comes from fits of ours to how tightly its structure is held, made on about 4,000 calculated states. With each face left out in turn, they miss those states' thermal part by 5% on average (about threefold in a rate at 250 °C). They're less sure in the most crowded states, and at a top that is no saddle. Every site is taken to cover 0.2 nm², to match the calculated one, to ignore its neighbours and to trap each molecule that strikes it while it's empty. Desorption follows from that by detailed balance. “At once” marks a constant over kT/h, about 10¹³ s⁻¹, where this theory fails and no spread is given. A reaction's rate is how fast an unreacted site is converted for good, if that were its only reaction. A product can fall back until its by-product leaves, or until a further step uses it up, which is assumed to take a second. Only the time that a site spends unreacted is counted, so a rate can exceed that step's. A reaction with no barrier, whose product lies below the bound molecule, is taken straight from the gas, with no wait as that molecule, so its rate is an upper limit. A layer's group that leaves as a molecule counts as lost only once it's in the gas. The rate includes the wait for a molecule, so it can't exceed the collisions, and methods that all reach that limit may still differ on the barrier. Tunnelling, other conformers and a weakly bound molecule's free gliding are left out, so the spread isn't the whole error. These are single steps on an ideal face, and not rates of growth.", "celsius": [150, 250, 350], "pressures_Pa": {"precursor": 10, "inhibitor": 100, "co-reactant": 100}}, "surfaces": {"oxidised Co": {"is": "wurtzite CoO(0001) with 5.7 bridging OH per nm² (a model of cobalt's native oxide)", "note": "A real native oxide is disordered, has the metal beneath it, and is closer to Co(OH)₂ and rock-salt CoO, whose Co has six bonds. Wurtzite stands in for those because a rock-salt slab had several orbital states within about 0.1 eV, between which repeated runs differed. No Hubbard U is applied to Co.", "slab's_band_edges_from_the_vacuum_eV": {"r²SCAN+rVV10": {"highest_filled": -4.19, "lowest_empty": -3.25}, "HSE06-D3(BJ)": {"highest_filled": -5.26, "lowest_empty": -2.65}}}, "SiOCH": {"is": "methylated amorphous SiO₂ (a model of SiOCH), with 2.8 Si–CH₃ and 1.4 OH per nm²", "note": "This is one patch of 1.5 nm² of one glass, whose sites differ from each other and from other patches'. It has strained small rings, and hollows about 5 Å deep. Its methyls are all on top, where a real low-k film also has them inside, and often pores.", "slab's_band_edges_from_the_vacuum_eV": {"r²SCAN+rVV10": {"highest_filled": -7.73, "lowest_empty": -1.43}, "HSE06-D3(BJ)": {"highest_filled": -8.57, "lowest_empty": -1.24}}}}, "precursor_on_the_clean_surfaces": {"SiOCH": {"whole_molecule": {"shortest_distances_Å": {"its C to the face's H": 2.1}, "bader_charge_of_the_bound_molecule_e": 0.03, "binding_energy_eV": {"r²SCAN+rVV10": -0.84, "rev-vdW-DF2": -0.77, "optB88-vdW": -1.1, "HSE06-D3(BJ)": -0.97, "ωB97M-V": -0.9, "spread": "0.33 eV (39%)"}, "vibrations": "calculated", "desorption": {"log10_prefactor_per_second_at_250_C": 17.3, "log10_rate_constant_per_second": {"r²SCAN+rVV10": [8.6, 10.3, 11.4], "rev-vdW-DF2": [9.3, 10.9, 11.9], "optB88-vdW": [5.5, 7.8, 9.3], "HSE06-D3(BJ)": [7.0, 9.0, 10.3], "ωB97M-V": [7.8, 9.6, 10.8], "spread": [3.8, 3.1, 2.6]}}}, "fastest_reaction_by_r²SCAN+rVV10_at_250_C": {"equation": "O–H* + Ru(EtCp)₂ → O–Ru(EtCp)* + EtCpH", "doubts": ["Some of these results are doubtful; see the notes after them."], "sort": "exchange of its EtCp with the face's O–H", "lengths_at_its_top_Å": {"O–H, parting": 1.24, "H–C, forming": 1.35, "Ru–O, forming": 2.17}, "barrier_eV": {"r²SCAN+rVV10": 2.02, "rev-vdW-DF2": 1.98, "optB88-vdW": 1.91, "HSE06-D3(BJ)": 2.21, "ωB97M-V": 2.35, "spread": "0.44 eV (22%)"}, "top_eV": {"r²SCAN+rVV10": 1.18, "rev-vdW-DF2": 1.2, "optB88-vdW": 0.81, "HSE06-D3(BJ)": 1.24, "ωB97M-V": 1.44, "spread": "0.63 eV (53%)"}, "reaction_energy_with_the_by_product_in_the_gas_eV": {"r²SCAN+rVV10": 1.98, "rev-vdW-DF2": 1.89, "optB88-vdW": 1.57, "HSE06-D3(BJ)": 1.96, "ωB97M-V": 2.02, "spread": "0.45 eV (23%)"}, "desorption_barrier_of_the_by_product_eV": {"r²SCAN+rVV10": 1.73, "rev-vdW-DF2": 1.62, "optB88-vdW": 1.71, "HSE06-D3(BJ)": 1.57, "ωB97M-V": 1.57, "spread": "0.16 eV (9%)"}, "vibrations": "calculated", "log10_prefactor_per_second_at_250_C": 12.2, "notes_on_the_results": {"doubts": ["A stretch of its way has no located saddle, and a higher one may lie there."]}}}}, "inhibitor_on_the_clean_surfaces": {"oxidised Co": {"cell": "1.40 nm², 120 atoms before the gas, 1×1 k-points and 540 eV", "whole_molecule": {"shortest_distances_Å": {"its O to the face's Co": 2.18, "its H to the face's O": 1.42, "its O to the face's H": 2.2}, "its_most_stretched_bond": "O–H, by 12%", "bader_charge_of_the_bound_molecule_e": -0.08, "binding_energy_eV": {"r²SCAN+rVV10": -2.22, "rev-vdW-DF2": -1.75, "optB88-vdW": -1.98, "HSE06-D3(BJ)": -2.17, "spread": "0.47 eV (21%)"}, "vibrations": "calculated", "desorption": {"log10_prefactor_per_second_at_250_C": 20.9, "log10_rate_constant_per_second": {"r²SCAN+rVV10": [-5.6, -0.5, 2.9], "rev-vdW-DF2": [0.0, 4.0, 6.7], "optB88-vdW": [-2.8, 1.8, 4.8], "HSE06-D3(BJ)": [-5.0, 0.0, 3.3], "spread": [5.6, 4.5, 3.8]}}}, "fastest_reaction_by_r²SCAN+rVV10_at_250_C": {"equation": "OH* + BuPO₃H₂ → O₂P(OH)Bu* + H₂O", "doubts": ["Some of these results are doubtful; see the notes after them."], "sort": "condensation of its O–H with the face's O–H group", "reaction_energy_with_the_by_product_in_the_gas_eV": {"r²SCAN+rVV10": -1.37, "rev-vdW-DF2": -1.14, "optB88-vdW": -1.29, "HSE06-D3(BJ)": -1.47, "spread": "0.33 eV (24%)"}, "the_same_with_the_product_settled_to_a_lower_form_which_the_rates_do_not_use_eV": {"r²SCAN+rVV10": -1.55, "rev-vdW-DF2": -1.3, "optB88-vdW": -1.49, "HSE06-D3(BJ)": -1.67, "spread": "0.37 eV (24%)"}, "desorption_barrier_of_the_by_product_eV": {"r²SCAN+rVV10": 1.36, "rev-vdW-DF2": 1.14, "optB88-vdW": 1.19, "HSE06-D3(BJ)": 1.29, "spread": "0.22 eV (16%)"}, "vibrations": "calculated and estimated", "notes_on_the_results": {"doubts": ["No barrier was found on the path to its product, so its rate is an upper limit."]}}, "log10_rate_of_the_fastest_reaction_per_site_per_second": {"r²SCAN+rVV10": [5.3, 5.3, 5.3], "rev-vdW-DF2": [5.3, 5.3, 5.3], "optB88-vdW": [5.3, 5.3, 5.3], "HSE06-D3(BJ)": [5.3, 5.3, 5.3], "spread": [0.0, 0.0, 0.0]}, "other_reactions": [{"equation": "BuPO₃H₂ → O₂P(OH)Bu* + H*, by O–H scission", "doubts": ["Some of these results are doubtful; see the notes after them."], "notes_on_the_results": {"doubts": ["No barrier was found.", "Its reaction energy is that of a lower form of the product, to which no way was calculated."]}}]}, "SiOCH": {"whole_molecule": {"shortest_distances_Å": {"its O to the face's H": 1.67, "its H to the face's O": 1.85}, "bader_charge_of_the_bound_molecule_e": 0.0, "binding_energy_eV": {"r²SCAN+rVV10": -1.29, "rev-vdW-DF2": -1.19, "optB88-vdW": -1.42, "HSE06-D3(BJ)": -1.35, "ωB97M-V": -1.29, "spread": "0.23 eV (18%)"}, "vibrations": "calculated", "desorption": {"log10_prefactor_per_second_at_250_C": 19.5, "log10_rate_constant_per_second": {"r²SCAN+rVV10": [5.1, 7.9, 9.7], "rev-vdW-DF2": [6.4, 8.9, 10.6], "optB88-vdW": [3.6, 6.6, 8.7], "HSE06-D3(BJ)": [4.4, 7.3, 9.3], "ωB97M-V": [5.1, 7.9, 9.7], "spread": [2.8, 2.3, 1.9]}}}, "fastest_reaction_by_r²SCAN+rVV10_at_250_C": {"equation": "OH* + BuPO₃H₂ → O₂P(OH)Bu* + H₂O", "sort": "condensation of its O–H with the face's O–H group", "lengths_at_its_top_Å": {"O–H, parting": 1.62, "Si–O, parting": 2.16, "H–O, forming": 1.0, "Si–O, forming": 1.68}, "barrier_eV": {"r²SCAN+rVV10": 0.79, "rev-vdW-DF2": 0.8, "optB88-vdW": 0.85, "HSE06-D3(BJ)": 0.85, "ωB97M-V": 0.78, "spread": "0.07 eV (9%)"}, "reaction_energy_with_the_by_product_in_the_gas_eV": {"r²SCAN+rVV10": -0.32, "rev-vdW-DF2": -0.29, "optB88-vdW": -0.45, "HSE06-D3(BJ)": -0.42, "ωB97M-V": -0.37, "spread": "0.16 eV (50%)"}, "the_same_with_the_product_settled_to_a_lower_form_which_the_rates_do_not_use_eV": {"r²SCAN+rVV10": -0.58, "rev-vdW-DF2": -0.48, "optB88-vdW": -0.74, "HSE06-D3(BJ)": -0.67, "ωB97M-V": -0.69, "spread": "0.26 eV (45%)"}, "desorption_barrier_of_the_by_product_eV": {"r²SCAN+rVV10": 0.53, "rev-vdW-DF2": 0.46, "optB88-vdW": 0.53, "HSE06-D3(BJ)": 0.48, "ωB97M-V": 0.5, "spread": "0.07 eV (13%)"}, "vibrations": "calculated", "log10_prefactor_per_second_at_250_C": 11.7}, "log10_rate_of_the_fastest_reaction_per_site_per_second": {"r²SCAN+rVV10": [2.1, 1.5, 0.8], "rev-vdW-DF2": [1.1, 0.4, -0.1], "optB88-vdW": [1.5, 2.1, 1.4], "HSE06-D3(BJ)": [1.4, 1.4, 0.8], "ωB97M-V": [2.1, 1.5, 0.9], "spread": [1.0, 1.7, 1.5]}, "other_reactions": [{"equation": "BuPO₃H₂ → O₂P(OH)Bu* + H*, by O–H scission, opening one of the face's Si–O bonds", "notes_on_the_results": {"doubts": ["At 250 °C its product mostly falls back.", "A path with a saddle 0.29 eV lower was passed over, for its poorer product or its other stages."]}}]}}, "inhibitor_layers": {"oxidised Co": {"form": "a layer of PC₄H₁₀O₃ and H from BuPO₃H₂, held by O–Co bonds (BuPO₃H₂ → PC₄H₁₀O₃* + H*)", "doubts": ["Some of these results are doubtful; see the notes after them."], "molecules_in_the_cell": 4, "molecules_per_nm2": 2.8, "height_Å": 6.7, "bonds_to_the_face": {"O–Co": {"for_each_molecule": 2.5, "mean_Å": 2.04}}, "hydrogen_bonds": {"the face's O–H to its O": {"for_each_molecule": 3.5, "mean_Å": 1.71}, "its O–H to the face's O": {"for_each_molecule": 0.2, "mean_Å": 1.76}}, "share_of_the_face_hidden_from_above": 0.88, "widest_opening_from_above_Å": 1.6, "widest_opening_with_one_missing_Å": 4.4, "face's_protons_left_in_the_cell": {"O–H": 15}, "energy_of_adding_the_first_eV": {"r²SCAN+rVV10": -3.22, "rev-vdW-DF2": -2.78, "optB88-vdW": -3.01, "HSE06-D3(BJ)": -3.38, "spread": "0.60 eV (19%)"}, "loss_by_heat": {"equation": "C₄H₉O₃P* + H* → C₄H₁₀ + O₃P*", "doubts": ["Some of these results are doubtful; see the notes after them."], "reaction_energy_with_the_by_product_in_the_gas_eV": {"r²SCAN+rVV10": 2.42, "rev-vdW-DF2": 1.68, "optB88-vdW": 1.87, "HSE06-D3(BJ)": 4.14, "spread": "2.46 eV (102%)"}, "vibrations": "calculated", "log10_rate_per_molecule_per_second": {"r²SCAN+rVV10": [-18.9, -12.7, -8.4], "rev-vdW-DF2": [-18.7, -12.5, -8.3], "optB88-vdW": [-18.7, -12.5, -8.2], "HSE06-D3(BJ)": [-29.4, -20.2, -14.1], "spread": [10.7, 7.7, 5.9]}, "notes_on_the_results": {"doubts": ["The layer is crowded, in that its weakest molecule gains 0.6 eV less than a lone one in r²SCAN+rVV10. Any one molecule's loss can relieve that, so a fast loss may only thin the layer."]}}, "loss_by_H₂": {"equation": "C₄H₉O₃P* + H* + H₂ → BuPO₃H₂ + H* (one of its paths)", "doubts": ["Some of these results are doubtful; see the notes after them."], "note": "In r²SCAN+rVV10 its top is crossed far faster than this, and the rate is set by the escape of what leaves.", "reaction_energy_with_the_by_product_adsorbed_eV": {"r²SCAN+rVV10": 1.15, "rev-vdW-DF2": 0.85, "optB88-vdW": 0.91, "HSE06-D3(BJ)": 1.25, "spread": "0.40 eV (35%)"}, "reaction_energy_with_the_by_product_in_the_gas_eV": {"r²SCAN+rVV10": 3.26, "rev-vdW-DF2": 2.32, "optB88-vdW": 2.73, "HSE06-D3(BJ)": 3.37, "spread": "1.05 eV (32%)"}, "vibrations": "calculated", "notes_on_the_results": {"doubts": ["The layer is crowded, in that its weakest molecule gains 0.6 eV less than a lone one in r²SCAN+rVV10. Any one molecule's loss can relieve that, so a fast loss may only thin the layer."]}}, "notes_on_the_results": {"doubts": ["A proton moved as the first molecule relaxed, so that its energy is that of PC₄H₉O₃, and not quite its equation's.", "The layer with a hole lies 0.5 eV above the best packing of as many molecules, and one of its face's atoms is 1.9 Å from its place on the clean face. So the hole may be more reactive than a site that was never filled."]}}, "SiOCH": {"form": "a layer of PC₄H₁₀O₃ from BuPO₃H₂, held by O–Si bonds, in place of some of the face's OH (BuPO₃H₂ + OH* → PC₄H₁₀O₃* + H₂O)", "doubts": ["Some of these results are doubtful; see the notes after them."], "molecules_in_the_cell": 1, "molecules_per_nm2": 0.7, "height_Å": 2.3, "bonds_to_the_face": {"O–Si": {"for_each_molecule": 1.0, "mean_Å": 1.64}}, "share_of_the_face_hidden_from_above": 0.27, "widest_opening_from_above_Å": 8.3, "face's_protons_left_in_the_cell": {"O–H": 1}, "energy_of_adding_the_first_eV": {"r²SCAN+rVV10": -0.58, "rev-vdW-DF2": -0.48, "optB88-vdW": -0.73, "HSE06-D3(BJ)": -0.67, "ωB97M-V": -0.69, "spread": "0.25 eV (43%)"}, "loss_by_H₂": {"equation": "C₄H₁₀O₃P* + H₂ → BuPO₃H₂ + H*", "reaction_energy_with_the_by_product_in_the_gas_eV": {"r²SCAN+rVV10": 1.68, "rev-vdW-DF2": 1.48, "optB88-vdW": 1.78, "HSE06-D3(BJ)": 1.64, "ωB97M-V": 1.73, "spread": "0.30 eV (18%)"}, "vibrations": "calculated"}, "notes_on_the_results": {"doubts": ["The layer that we call full hides 27% of the face, not counting the face's own groups, and has an opening 8.3 Å wide. Molecules in another form might fill that."]}}}, "precursor_on_a_full_layer": {"oxidised Co": {"cell": "1.40 nm², with 196 atoms in the slab and its layer, 1×1 k-points and a cutoff of 540 eV", "not_searched": ["The clean face's reaction Ru(EtCp)₂ → Ru(EtCp)* + EtCp* wasn't searched here.", "The products of scission of one of its C–H bonds didn't keep their bonds as DFT relaxed them."], "whole_molecule": {"shortest_distances_Å": {"its H to the face's O": 2.43}, "height_of_its_Ru_above_the_undisturbed_layer's_highest_heavy_atom_Å": -0.6, "bader_charge_of_the_bound_molecule_e": 0.02, "binding_energy_eV": {"r²SCAN+rVV10": -0.99, "rev-vdW-DF2": -0.87, "optB88-vdW": -1.3, "HSE06-D3(BJ)": -0.97, "spread": "0.43 eV (43%)"}, "vibrations": "estimated", "desorption": {"log10_prefactor_per_second_at_250_C": 18.2, "log10_rate_constant_per_second": {"r²SCAN+rVV10": [7.8, 9.8, 11.2], "rev-vdW-DF2": [9.2, 10.9, 12.1], "optB88-vdW": [4.1, 6.9, 8.7], "HSE06-D3(BJ)": [8.0, 10.0, 11.3], "spread": [5.1, 4.0, 3.4]}}}, "log10_rate_of_the_fastest_reaction_per_site_per_second": {"r²SCAN+rVV10": [-19.4, -14.9, -12.3], "rev-vdW-DF2": [-15.8, -12.5, -10.8], "optB88-vdW": [-11.3, -8.1, -6.6], "HSE06-D3(BJ)": [-20.1, -16.4, -14.2], "spread": [8.8, 8.3, 7.6]}, "other_reactions": [{"equation": "O–H* + Ru(EtCp)₂ → O–Ru(EtCp)* + EtCpH", "doubts": ["Some of these results are doubtful; see the notes after them."], "r²SCAN+rVV10": {"reaction_energy_with_the_by_product_in_the_gas_eV": 2.77}, "notes_on_the_results": {"doubts": ["Its saddle wasn't followed down to the reactants and the products.", "Other bonds changed too, or an inhibitor was pushed up, and the energies include that."]}}]}}, "precursor_on_a_layer_with_one_molecule_missing": {"SiOCH": "The cell holds one molecule, so this is the clean surface."}, "comparison": {"about": "These are calculated steps on ideal slabs, and no forecast of whether or where a film grows, even where the methods agree. A rule that we built on such steps called 22 of 50 published cases of selective deposition rightly (44%), where always saying “no selectivity” gets 25. What follows comes from the same states as the rates above. The precursor's uptake is how often an empty site gains it for at least a second. Where the bound molecule stays that long, every collision is assumed to count, less any that a calculated saddle before that state turns back. Otherwise it's the collisions times the chance of its likeliest reaction that leaves its central atom there. It has a range where a product can fall back or carry that atom off, or where the whole molecule, if it ignored its neighbours, would fill most sites but leaves within a second, as the further step that uses that state up takes a second or no time. Where r²SCAN+rVV10 has a by-product leave within that second, its calculated exit is the further step, and gives no range. By our own criterion the inhibitor stays where a lone molecule takes the layer's form within 100 s at 100 Pa, and then can't return to the gas within a second. A form that loses an H to a metal, or an acidic one to a bare metallic nitride's N or a metal's adsorbed O (whose hop to the metal is assumed), stays instead unless it's over 0.2 eV uphill in free energy, with that H adsorbed or gone as H₂ at 0.1 Pa, and always where we lack the H's energy. The layer is then taken to be complete, unless heat removes one of its molecules, or takes one over the top of a scission on a metal (other than a β hydrogen's), within a second, which may only thin it, and the precursor then has no rate. Nor has it where a form that wouldn't last crosses such a top, or loses one of two fragments other than H, sooner than it returns to the gas. Otherwise, where no form stays the surface is taken to be clean, though a few molecules may still break there, and where only another form does, whose layer wasn't calculated, the precursor has no rate. A layer is full by our own cut-off on what a further molecule gains, and a missing molecule's site is as it was before the inhibitor came. Further bonds, cross-links and reactions of a molecule's leftover ligands are left out, and only a few sorts of loss were searched. A form that has given off a by-product is assumed not to return, though on a hydroxylated oxide it might, by taking a neighbouring OH's proton.", "the_inhibitor's_fate": {"oxidised Co": {"r²SCAN+rVV10": ["stays", "stays", "stays, but may thin as its last molecule goes back"], "rev-vdW-DF2": ["stays", "stays, but may thin as its last molecule goes back", "stays, but may thin as its last molecule goes back"], "optB88-vdW": ["stays", "stays, but may thin as its last molecule goes back", "stays, but may thin as its last molecule goes back"], "HSE06-D3(BJ)": ["stays", "stays", "stays, but may thin as its last molecule goes back"]}, "SiOCH": {"note": "These leave out its decomposition, which has no calculated rate.", "r²SCAN+rVV10": ["stays", "stays", "stays"], "rev-vdW-DF2": ["stays", "stays", "stays"], "optB88-vdW": ["stays", "stays", "stays"], "HSE06-D3(BJ)": ["stays", "stays", "stays"], "ωB97M-V": ["stays", "stays", "stays"]}}, "log10_of_the_precursor's_uptake_on_oxidised Co_over_that_on_SiOCH": {"without the inhibitor": {"r²SCAN+rVV10": ["11.7 to 15.6", 12.4, 9.8], "rev-vdW-DF2": ["13.1 to 16.1", 12.7], "optB88-vdW": ["9.9 to 13.6", 10.9, 8.9], "HSE06-D3(BJ)": ["12.6 to 15.9", 12.1, 9.5]}}, "at_250_C": {"the inhibitor": "By r²SCAN+rVV10, on oxidised Co the inhibitor stays, and on SiOCH it stays. On SiOCH the layer that we call full hides only 27% of the face, not counting any groups of the face's own. On SiOCH no rate is given for the layer's loss by heat.", "without the inhibitor": "By r²SCAN+rVV10, on oxidised Co the precursor is taken up by reacting (Ru(EtCp)₂ → C₁₄H₁₇Ru* + H*, by C–H scission, and then H₂O leaves to the gas, taking the face's OH with it (one of its paths)), at about 10^-2 s⁻¹. On oxidised Co part of that reaction's way has no calculated top, so the rate may be too high. On SiOCH the precursor is taken up by reacting (O–H* + Ru(EtCp)₂ → O–Ru(EtCp)* + EtCpH), at under 10^-10 s⁻¹. On SiOCH part of that reaction's way has no calculated top, so the rate may be too high. Its calculated uptake is at least tenfold faster on oxidised Co by all 4 methods."}}, "run_times": {"about": "Measured hours of all the calculations that this pair draws on, most of which other records share. A card is a GPU.", "programs": ["dft", "dft", "PET-MAD-S 1.6.0", "PET-OMat-S 1.0.0", "simple-dftd3 1.7"], "r²SCAN+rVV10": {"core_hours": 2971.48, "card_hours": 4.42}, "rev-vdW-DF2": {"core_hours": 159.7}, "optB88-vdW": {"core_hours": 164.0}, "HSE06-D3(BJ)": {"core_hours": 965.51, "card_hours": 0.59}, "ωB97M-V": {"core_hours": 2.73, "card_hours": 0.38}, "searches, and other runs": {"core_hours": 916.72, "card_hours": 0.41}}}